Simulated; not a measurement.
{"film": "Pt", "face": "Pt(111)", "precursor": "Pt(CH3)2(CO)2", "co_reactants": ["CH3OH"], "about": "A calculated cycle of thermal atomic layer deposition (ALD), in growth on one face of the film itself, so it says nothing of nucleation on another material. Its values are calculated, and use a measurement only where they say so. The precursor and the process may never have been tried, and volatility wasn't calculated. * marks an adsorbed species, (g) a gas and (s) a solid. Formulas show which atoms are joined, and no multiple bonds.", "caveat": "In rev-vdW-DF2's tests of this slab with Cl, CO and an adatom, a finer k-mesh than the energies' moved an energy of adsorption by up to 0.02 eV (1.5%), a wider cell (where the site was the same) by 0.03 eV (1.7%), and more held layers by 0.04 eV (2.7%), where the percentages are of those energies' mean size.", "series": ["Thermal ALD on Pt(111) with CH3OH, in which the metal's precursor changes", "Thermal ALD on Pt(111) from Pt(CH3)2(CO)2, in which the co-reactant changes", "Thermal ALD from Pt(CH3)2(CO)2 and CH3OH, in which the film or its face changes"], "conditions": "Pt(CH3)2(CO)2 at 10 Pa for 2 s, then CH3OH at 100 Pa for 10 s, each followed by 5 s in vacuum.", "method": {"slab": "The slab was cut from the crystal at rev-vdW-DF2's lattice (a = 3.954 Å), and is 6.8 Å thick, with its lowest 50% of atoms held.", "dft": "Plane-wave PAW DFT in our DFT code. Each adsorbed fragment and each step was calculated alone on a slab about 11 to 14 Å wide. Learned potentials proposed poses and paths, and rev-vdW-DF2 gave the structures and the adsorbates' harmonic vibrations. r²SCAN+rVV10, optB88-vdW and RPBE are single points on those. optB88-vdW is close kin to rev-vdW-DF2, so their agreement shows little. RPBE has no dispersion, and can leave a molecule unbound on those structures, which acts as a false barrier to its landing, so its kinetics means little for bulky precursors.", "network": "The steps were listed by rule: the loss of each ligand, the scissions of small fragments, chosen transfers of H and of ligands, and the ways to volatile products. A step outside that list may be faster. A metal complex or silane that any of our cycles doses is taken only in the pose in which it lands, even where a step makes it on the face. Some have a form that is lower by 0.2 to about 2 eV, so such a step can be far too slow. No step here joins C* to C2*, which can matter. ", "rates": "Harmonic transition-state theory, on the adsorbates' own modes less a saddle's lowest, with those under 50 cm⁻¹ raised to that, and ideal gases with their full entropy. There's no tunnelling, and equivalent paths count once. Diffusion and a molecule's landing in its adsorbed state are assumed to have no barrier. An atom joins or leaves a solid, with no barrier, as a bare adatom. On a flat face a lone one usually lies well above the solid, so the last ligand may leave more easily at a real step or island. A metal atom can also do so with one of the face's O, as at a kink, and in a further run with one halogen. Either can give etching, which may or may not be real. Where DFT's layers of a compound film's own elements, or of Al or Zn, gather into islands, atoms also pass straight between those and the solids, which can speed etching as well as growth, though a step's values are a lone adatom's. Other atoms first have to leave theirs.", "simulation": "Our own mean-field rate equations, with 15 sites a nm² and nothing fitted to measurements, ran from the clean face for up to 100 cycles. Residues can go on building up for thousands, so even a growth that isn't marked as still changing may later fall, or stop. By-products never return, one with a metal, Si or B but no C or H leaves no faster than its vapour pressure in that functional allows (where it isn't also a reactant, and the calculated solids and 100 Pa of O2 can make it up; RPBE's is often many powers of ten above the others', and can give false etching), and the face keeps its structure. In a cycle, residues stay on top and block the face, and a solid that their chemical potentials favour is only noted. The precursor was also run by itself, on the steps that all its cycles on this face share, and once more with its metal's carbides, nitrides, oxides and phosphides free to grow and one atomic layer of the film within reach. Any carbon of its own can also become graphite, with no barrier, in a third such run, and in no other. In those three its own O, and its N except on a nitride, are crowded as its other fragments are. No other solid has a surface of its own, so the model can miss the growth of an oxide that ends a real window. The cycles ended sooner only where they repeated exactly, or were very slow to integrate. Any others are marked as still changing if their deposit varied by over 5% plus 0.005 atoms a nm² in the last 30, unless they swing. A swing's mean can depend on the time steps. Bare foreign adatoms that are under 1e-20 a site name no solid, unless the face also holds islands of them, or bare carbon chains.", "crowding": "A fragment's binding weakens as in DFT's layers of it, or of one with the same two or more atoms other than H, and steeply beyond the densest, which a small cell can make too sharp for a large ligand. Any other, and NH3, is raised by the layer's spreading pressure times its van der Waals footprint, and if it's volatile by at most its binding. Any attraction in DFT's layers is left out, unless single atoms gather into islands. A gas with a calculated vapour pressure counts as volatile above 1e-4 Pa, a sharp switch that can itself start or stop the growth. Only this cycle's own layers lend their curves, so another cycle on this face may crowd the same fragment differently. A molecule that may lie on top of the layer takes almost no room, so one that evaporates slowly can pile up past a layer. A metal complex's saddle is raised as its reactants are, and any other by the mean of its two sides. There are no hydrogen bonds between unlike species, so NH3 and H2O are hindered too much. In 5678 of our rev-vdW-DF2 calculations of a fragment or a saddle in a layer of another, made after this rule was chosen, the mean rise was 0.52 eV, and 0.80 eV by this rule, whose mean error was 0.50 eV (77% of the rises' mean size). 40% of those layers were of O, CO, Cl or F, and 75% on pure metals. A full layer can jam, since a step's products need their whole size in it, which can give a false lack of growth. Growth can be very sensitive to those sizes: making one residue 7% smaller cut one cycle's a hundredfold, and giving fragments that differ only in H their own sizes, in place of one, moved some onsets by over 200 K, in several functionals alike. The model also assumes that H crowds only H, that bare metal atoms crowd only each other, that a co-reactant's own O, N, halogen, Si, B, Al or Zn species crowd only each other (but for O beside a halide or oxide precursor), and that all the rest crowd each other. In DFT's layers those groups do crowd each other. The assumption stands in for a real layer's defects and for reactions on top of it, so the groups' amounts can add up to more than a real face holds. One further run has a single group."}, "checks_against_measurements": ["This model missed our pass mark against published processes (70% of each outcome right, and temperatures within 50 K, better than guessing their median and 75% in order). So did an earlier version, whose cases guided its changes. It ran at its own doses, on flat faces, and is fitted to no case, but wasn't built blind to any. Growth counted, self-limited or not, at any temperature that the paper tried, unless one foreign solid stayed favoured. The figures are rev-vdW-DF2's. Its new cases are too few for a pass. Of 6 processes that grew the metal, it grew it in 3, but all of those are just old cases with one more dose. In 6 that grew an oxide or a nitride, it grew no metal, but nothing else either. For 7 precursors, its temperatures of decomposition were a mean 219 K from the published ones (42% of the absolute temperature; +162 K with its sign), or 120 K (23%; +40 K) if their carbon can become graphite, against 85 K for guessing their median. Many of the published ones are only upper bounds, and one is disputed. On the old cases, which are no test of the changes, it grew the metal in 19 of the 24 that did (RPBE in 4, and rev-vdW-DF2 in 2 if every adsorbate crowds every other), and wrongly in 3 of the 11 that didn't. It was off by 78 K (16%; +58 K) in 18 lowest reported temperatures of growth, against 47 K for guessing, and by 267 K (50%; +255 K) in 8 of decomposition, or 126 K (24%; +37 K) with graphite, against 86 K. Temperatures outside 50 to 650 °C count as those ends, and without graphite 9 of the 15 precursors didn't decompose below 650 °C. Most of the processes that grew the metal burn the ligands of Ru, Rh or Ir, and none confirms the model's growth from a chloride, or of a silicide or an aluminide.", "The model also missed our pass mark on published processes for Co, Cu, Ni, Pt, W and four nitrides, with no silicide or aluminide among them. They were listed beforehand, but the model was then changed after runs on closely related cycles, and a few weren't calculated. In rev-vdW-DF2 it grew the metal in 13 of 15 that did (7 if every adsorbate crowds every other, and 4 in RPBE), though two of those were only a Cu precursor's own decomposition. The count stayed at 13 until more of nitrogen's steps were added, which made it 14, but that came after these results had been seen, so the gain is no test. It grew the metal in just 2 of 12 more that had been set aside as poorer tests. It grew a conducting nitride in 2 of 10 that did, and only from 450 °C. Of 28 that gave an oxide, another nitride or nothing, it wrongly grew the conductor in 11 (4 with that crowding), and nothing in 14. With O₂ or O₃ as the only co-reactant, all 12 processes of Co, Cu, Ni and W really gave oxides, but it gave the metal in 7. It was off by a mean 122 K (23% of the absolute temperature; +89 K with its sign) in 11 lowest reported temperatures of growth, most of all on the nitrides, against 79 K for guessing their median. In 11 temperatures of decomposition, many only bounds and none on Cu or Ni, it was off by 264 K (51%; +264 K), or 135 K (26%; +84 K) with graphite, against 66 K. Those figures count as 650 °C the 2 that didn't grow below that, and the 7 that didn't decompose (1 with graphite).", "Against the tabulated enthalpies of 26 whole reactions of 12 precursors (halides, carbonyls and RuO₄), for each molecule of precursor, the mean absolute error was 1.57 eV (47% of the mean size) in rev-vdW-DF2, 1.59 (47%) in r²SCAN+rVV10, 1.94 (57%) in optB88-vdW and 1.76 (52%) in RPBE. Every one was too far uphill in every method, so the methods' spread doesn't show this error. VASP repeated three of them in all but RPBE, and was a further 0.05 to 0.36 eV uphill (2% to 13% of the error). In rev-vdW-DF2, 93 differences between them of over 0.3 eV (5.1 on average) were 15% off, and 95% had the right sign. So rev-vdW-DF2 missed our pass mark (0.5 eV and 15%). For 3 that burn two precursors' ligands, the mean absolute error was 5.53 eV (8.9% of the mean size) in rev-vdW-DF2, 4.46 (7.1%) in r²SCAN+rVV10, 5.67 (9.1%) in optB88-vdW and 4.88 (7.8%) in RPBE. So rev-vdW-DF2 missed our pass mark (the same).", "Against 15 barriers of small molecules on Ru, Rh, Ir and NiAl, derived from measurements (three are those of functionals that match molecular beams, one of them RPBE), the mean absolute error was 0.41 eV (46% of the mean size) in rev-vdW-DF2, 0.50 (55%) in r²SCAN+rVV10, 0.35 (39%) in optB88-vdW and 0.16 (18%) in RPBE. On average rev-vdW-DF2 put the 7 from the gas 0.56 eV (77%) too low, the 5 splittings on the surface 0.29 eV (31%) too low and the 3 recombinations 0.28 eV (22%) too high. In rev-vdW-DF2, 29 differences between them of over 0.2 eV (0.87 on average) were 58% off, and 86% had the right sign. So rev-vdW-DF2 missed our pass mark (0.2 eV and 25%, with differences under 50% off and 85% right in sign). RPBE met it. Trends between faces are barely tested. No measured case had a halogen, a precursor or a large ligand, or was on Mo or a silicide.", "Against 9 binding energies of H, O and small molecules on Ru, Rh and Ir, derived from measurements, the mean absolute error was 0.33 eV (29% of the mean size) in rev-vdW-DF2, 0.49 (43%) in r²SCAN+rVV10, 0.33 (29%) in optB88-vdW and 0.29 (25%) in RPBE. In rev-vdW-DF2, all of them were too strong. RPBE's error is mostly that of NH₃ and two alkanes, which it binds too weakly or not at all. In rev-vdW-DF2, 7 differences between them of over 0.2 eV (0.61 on average) were 25% off, and 100% had the right sign. So rev-vdW-DF2 missed our pass mark (0.2 eV and 25%, with differences under 50% off and 85% right in sign). Trends between faces are barely tested. No measured case had a halogen, a precursor or a large ligand, or was on Mo or a compound."], "this_network": {"fragments": 44, "steps": {"with a saddle": 69, "with no saddle on their lowest proposed path": 4, "with an estimated top": 1, "left out for want of a value": 1}, "layers": 10, "left_out": ["CH3OH* → CH3* + OH*"]}, "how_steps_are_given": "Each functional's list is the reaction energy and the barrier (electronic, in eV), and log10 of the rate constant per second at 200, 300 and 400 °C. All are for the bare face, and count from reactants that lie apart, so crowding changes them. A rate is the constant times each reactant's coverage, and a landing's is for one site at its dose's pressure. The bonds and the prefactor are rev-vdW-DF2's, and the prefactor goes with the electronic barrier at 300 °C. The lists of fastest steps rank only scissions, chosen transfers and desorption, and not additions or most other reverse steps, which may be faster.", "cycle": {"simulation": "rev-vdW-DF2's at 125 °C", "outcome": "unlimited growth, with solid C favoured", "its last cycle's balance for each Pt atom, to two figures, without traces but with side reactions, which an endless supply of gas can make huge": "Pt(CH3)2(CO)2(g) → Pt(s) + 0.74 C2H2(g) + 2 CO(g) + 1.2 H2(g) + 0.51 CH4(g)", "doubt": "For its gases to leave at 125 °C, the model's crowding has to weaken their binding: C2H2's by at least 1.2 eV. On a real face they may stay, or react in another way.", "route": "One closed route along that cycle's net flows, for one unit of Pt. Others run beside it, so its net reaction needn't be the balance. On balance this route takes up no CH3OH.", "net": {"reaction": "Pt(CH3)2(CO)2(g) → Pt(s) + 1/3 C2H2(g) + 2 CO(g) + 4/3 CH4(g)", "electronic energy, and free energy at 200, 300 and 400 °C with each gas at 1 bar, in eV": {"rev-vdW-DF2": [0.72, -1.02, -1.35, -1.67], "r²SCAN+rVV10": [0.78, -0.97, -1.3, -1.62], "optB88-vdW": [0.67, -1.07, -1.4, -1.72], "RPBE": [0.82, -0.93, -1.26, -1.58]}, "agreement": "The functionals agree on the sign at 300 °C, where they differ by up to 0.14 eV, or 11% of its mean size.", "by_other_methods": {"about": "Enthalpy at 298 K, partly from measurement. The gases and the solid's free atoms are in each method, in Gaussians, with rev-vdW-DF2's vibrations. The atoms condense by their elements' measured enthalpies of sublimation (CRC Handbook, 2000), and a compound forms from its elements in rev-vdW-DF2. It has no spin–orbit coupling, whose lowering of a heavy atom would put deposition further downhill. No rate or simulation uses it. Against the tabulated enthalpies of 12 reductions of gaseous halides and oxides by H₂, the mean absolute error was 0.46 eV (20% of the mean size) in ωB97M-V, 0.55 (23%) in ωB97M(2) and 0.35 (15%) in CCSD(T). So ωB97M-V missed our pass mark (0.5 eV and 15%). On the 26 reactions by which the slabs' methods were checked, the mean absolute error was 0.72 eV (21% of the mean size) in ωB97M-V, 0.85 (25%) in ωB97M(2) and 0.32 (9.4%) in CCSD(T). On the 3 that burn ligands, the mean absolute error was 1.68 eV (2.7% of the mean size) in ωB97M-V, 1.68 (2.7%) in ωB97M(2) and 0.32 (2.1%) in CCSD(T) (on the 1 that gave a value). No scored case had Rh or Ir.", "enthalpy_at_25_°C_eV": {"CCSD(T)": -0.12, "ωB97M-V": -0.46, "ωB97M(2)": 0.04}}}, "doses": [{"dose": "Pt(CH3)2(CO)2", "sum": "Pt(CH3)2(CO)2(g) → Pt(s) + 1/3 C2H2(g) + 2 CO(g) + 4/3 CH4(g)", "steps": [{"step": "Pt(CH3)2(CO)2(g) → Pt(CH3)2(CO)2*", "rev-vdW-DF2": [-2.74, 0.0, 3.7, 3.6, 3.6], "r²SCAN+rVV10": [-3.23, 0.0, 3.7, 3.6, 3.6], "optB88-vdW": [-2.74, 0.0, 3.7, 3.6, 3.6], "RPBE": [-1.11, 0.0, 3.7, 3.6, 3.6]}, {"step": "Pt(CH3)2(CO)2* → Pt(CH3)2(CO)* + CO*", "rev-vdW-DF2": [-0.3, 0.1, 12.1, 12.3, 12.5], "r²SCAN+rVV10": [-0.38, 0.07, 12.5, 12.7, 12.7], "optB88-vdW": [-0.23, 0.11, 12.0, 12.2, 12.4], "RPBE": [-0.32, 0.09, 12.3, 12.5, 12.6], "bonds_at_the_saddle": "Pt–C 2.56 Å", "log10_prefactor": 13.2}, {"step": "Pt(CH3)2(CO)* → Pt(CH3)2* + CO*", "rev-vdW-DF2": [-0.24, 0.25, 9.9, 10.4, 10.7], "r²SCAN+rVV10": [-0.27, 0.19, 10.6, 11.0, 11.2], "optB88-vdW": [-0.21, 0.23, 10.1, 10.5, 10.9], "RPBE": [-0.26, 0.27, 9.7, 10.2, 10.6], "bonds_at_the_saddle": "Pt–C 2.80 Å", "log10_prefactor": 12.6}, {"step": "Pt(CH3)2* → Pt(CH3)* + CH3*", "note": "Its lowest proposed path had no saddle. Any further barrier is the height of a pose on that path over the lowest one.", "rev-vdW-DF2": [-0.04, 0.41, 8.5, 9.1, 9.6], "r²SCAN+rVV10": [-0.14, 0.34, 9.2, 9.8, 10.2], "optB88-vdW": [-0.01, 0.45, 8.0, 8.8, 9.3], "RPBE": [0.06, 0.61, 6.4, 7.4, 8.2], "log10_prefactor": 12.8}, {"step": "CO* → CO(g)", "times": "2", "rev-vdW-DF2": [1.92, 1.92, -3.7, -0.2, 2.2], "r²SCAN+rVV10": [2.15, 2.15, -6.1, -2.2, 0.5], "optB88-vdW": [1.82, 1.82, -2.6, 0.7, 2.9], "RPBE": [1.41, 1.41, 1.8, 4.3, 6.0], "log10_prefactor": 16.7}, {"step": "CH3* → CH2* + H*", "times": "2/3", "rev-vdW-DF2": [0.09, 0.7, 5.6, 6.7, 7.5], "r²SCAN+rVV10": [-0.02, 0.63, 6.4, 7.3, 8.0], "optB88-vdW": [0.22, 0.83, 4.2, 5.6, 6.5], "RPBE": [0.28, 0.88, 3.7, 5.2, 6.2], "bonds_at_the_saddle": "C–H 1.54 Å", "log10_prefactor": 12.9}, {"step": "CH2* → CH* + H*", "times": "2/3", "rev-vdW-DF2": [-0.62, 0.18, 12.1, 12.3, 12.4], "r²SCAN+rVV10": [-0.77, 0.08, 13.0, 13.1, 13.1], "optB88-vdW": [-0.5, 0.28, 11.0, 11.3, 11.6], "RPBE": [-0.52, 0.27, 11.2, 11.5, 11.7], "bonds_at_the_saddle": "C–H 1.35 Å", "log10_prefactor": 13.9}, {"step": "Pt(CH3)* + H* → Pt* + CH4*", "note": "Its top is the highest of several saddles.", "rev-vdW-DF2": [0.35, 0.47, 7.8, 8.8, 9.5], "r²SCAN+rVV10": [0.49, 0.62, 6.2, 7.5, 8.4], "optB88-vdW": [0.21, 0.42, 8.3, 9.2, 9.9], "RPBE": [0.16, 0.35, 9.1, 9.8, 10.4], "bonds_at_the_saddle": "Pt–C 2.13 Å, C–H 1.56 Å", "log10_prefactor": 12.9}, {"step": "CH3* + H* → CH4*", "times": "1/3", "rev-vdW-DF2": [0.12, 0.78, 4.8, 6.3, 7.3], "r²SCAN+rVV10": [0.29, 0.86, 3.9, 5.6, 6.8], "optB88-vdW": [0.03, 0.81, 4.5, 6.1, 7.2], "RPBE": [-0.21, 0.77, 4.9, 6.4, 7.5], "bonds_at_the_saddle": "C–H 1.48 Å", "log10_prefactor": 13.2}, {"step": "CH4* → CH4(g)", "times": "4/3", "rev-vdW-DF2": [0.15, 0.15, 11.4, 11.5, 11.6], "r²SCAN+rVV10": [0.21, 0.21, 10.8, 11.0, 11.1], "optB88-vdW": [0.19, 0.19, 11.0, 11.1, 11.2], "RPBE": [-0.11, 0.0, 13.0, 13.1, 13.1], "log10_prefactor": 12.9}, {"step": "2 CH* → C2H2*", "times": "1/3", "note": "Its lowest proposed path had no saddle. Any further barrier is the height of a pose on that path over the lowest one.", "rev-vdW-DF2": [0.65, 1.58, -3.9, -0.9, 1.2], "r²SCAN+rVV10": [0.79, 1.68, -5.0, -1.8, 0.4], "optB88-vdW": [0.61, 1.58, -3.9, -0.9, 1.2], "RPBE": [0.66, 1.61, -4.2, -1.2, 0.9], "log10_prefactor": 13.0}, {"step": "C2H2* → C2H2(g)", "times": "1/3", "rev-vdW-DF2": [2.7, 2.7, -10.9, -6.0, -2.6], "r²SCAN+rVV10": [3.07, 3.07, -14.9, -9.3, -5.4], "optB88-vdW": [2.54, 2.54, -9.2, -4.6, -1.4], "RPBE": [1.91, 1.91, -2.5, 0.9, 3.3], "log10_prefactor": 17.7}, {"step": "Pt* → Pt(s)", "reaction_energy_eV": {"rev-vdW-DF2": -1.16, "r²SCAN+rVV10": -1.13, "optB88-vdW": -1.11, "RPBE": -1.03}}]}]}, "competing_reactions": {"fastest_steps_of_each_reactant_and_ligand": {"Pt(CH3)2(CO)2*": [{"step": "Pt(CH3)2(CO)2* → Pt(CH3)2(CO)* + CO*", "values": "as above"}, {"step": "Pt(CH3)2(CO)2* → Pt(CH3)(CO)2* + CH3*", "rev-vdW-DF2": [-0.27, 0.73, 5.4, 6.6, 7.5], "r²SCAN+rVV10": [-0.44, 0.62, 6.5, 7.6, 8.3], "optB88-vdW": [-0.19, 0.81, 4.5, 5.9, 6.9], "RPBE": [-0.17, 0.99, 2.6, 4.4, 5.6], "bonds_at_the_saddle": "Pt–C 2.30 Å", "log10_prefactor": 13.1}, {"step": "Pt(CH3)2(CO)2* + H* → Pt(CH3)(CO)2* + CH4*", "rev-vdW-DF2": [-0.14, 0.83, 4.7, 6.3, 7.4], "r²SCAN+rVV10": [-0.14, 0.89, 4.0, 5.7, 6.9], "optB88-vdW": [-0.16, 0.85, 4.4, 6.0, 7.2], "RPBE": [-0.38, 0.86, 4.4, 6.0, 7.1], "bonds_at_the_saddle": "Pt–C 2.30 Å, C–H 1.54 Å", "log10_prefactor": 13.6}, {"step": "Pt(CH3)2(CO)2* → Pt(CH3)2(CO)2(g)", "rev-vdW-DF2": [2.74, 2.74, -10.2, -5.3, -1.9], "r²SCAN+rVV10": [3.23, 3.23, -15.4, -9.6, -5.5], "optB88-vdW": [2.74, 2.74, -10.3, -5.3, -1.9], "RPBE": [1.11, 1.11, 7.2, 9.0, 10.3], "log10_prefactor": 18.8}], "CH3OH*": [{"step": "CH3OH* → CH3OH(g)", "rev-vdW-DF2": [0.57, 0.57, 10.5, 11.4, 11.9], "r²SCAN+rVV10": [0.74, 0.74, 8.7, 9.9, 10.7], "optB88-vdW": [0.61, 0.61, 10.1, 11.1, 11.7], "RPBE": [-0.06, 0.0, 13.0, 13.1, 13.1], "log10_prefactor": 16.4}, {"step": "CH3OH* → CH2OH* + H*", "rev-vdW-DF2": [-0.27, 0.64, 7.4, 8.4, 9.0], "r²SCAN+rVV10": [-0.37, 0.63, 7.5, 8.4, 9.1], "optB88-vdW": [-0.17, 0.73, 6.4, 7.5, 8.3], "RPBE": [-0.14, 0.71, 6.6, 7.7, 8.4], "bonds_at_the_saddle": "C–H 1.53 Å", "log10_prefactor": 13.9}, {"step": "CH3OH* → CH3O* + H*", "rev-vdW-DF2": [0.49, 0.8, 5.3, 6.4, 7.3], "r²SCAN+rVV10": [0.28, 0.82, 5.1, 6.3, 7.2], "optB88-vdW": [0.59, 0.83, 4.9, 6.2, 7.0], "RPBE": [0.85, 0.94, 3.8, 5.3, 6.3], "bonds_at_the_saddle": "O–H 1.64 Å", "log10_prefactor": 13.5}], "CH3*": [{"step": "CH3* → CH2* + H*", "values": "as above"}, {"step": "CH3* → CH3(g)", "rev-vdW-DF2": [2.28, 2.28, -7.2, -3.2, -0.5], "r²SCAN+rVV10": [2.24, 2.24, -6.8, -2.9, -0.2], "optB88-vdW": [2.25, 2.25, -6.9, -3.0, -0.3], "RPBE": [1.75, 1.75, -1.6, 1.4, 3.5], "log10_prefactor": 16.8}], "CO*": [{"step": "CO* → CO(g)", "values": "as above"}, {"step": "CO* → C* + O*", "rev-vdW-DF2": [1.74, 3.55, -25.0, -18.5, -13.9], "r²SCAN+rVV10": [1.47, 3.54, -24.9, -18.4, -13.8], "optB88-vdW": [1.81, 3.63, -25.8, -19.2, -14.5], "RPBE": [2.13, 3.86, -28.3, -21.2, -16.2], "bonds_at_the_saddle": "C–O 1.90 Å", "log10_prefactor": 12.7}]}, "the_precursor_alone": {"about": "One dose and purge of the precursor on the clean face at 400 °C, in rev-vdW-DF2's simulation.", "gases_given_off_less_taken_up_per_nm2": {"CO(g)": 50000, "H2(g)": 35000, "C2H2(g)": 20000, "CH4(g)": 10000, "CH3(g)": 37, "C2H4(g)": 13}, "left_on_each_nm2": {"C*": 3.7, "C2*": 0.81, "CHC*": 0.075}, "one_of_its_routes": "Pt(CH3)2(CO)2(g) → Pt(s) + 1/2 C2H2(g) + 2 CO(g) + 1/2 H2(g) + CH4(g)", "steps": [{"step": "Pt(CH3)2(CO)2(g) → Pt(CH3)2(CO)2*", "values": "as above"}, {"step": "Pt(CH3)2(CO)2* → Pt(CH3)2(CO)* + CO*", "values": "as above"}, {"step": "Pt(CH3)2(CO)* → Pt(CH3)2* + CO*", "values": "as above"}, {"step": "Pt(CH3)2* → Pt(CH3)* + CH3*", "values": "as above"}, {"step": "CO* → CO(g)", "times": "2", "values": "as above"}, {"step": "CH3* → CH2* + H*", "values": "as above"}, {"step": "CH2* → CH* + H*", "values": "as above"}, {"step": "Pt(CH3)* + H* → Pt* + CH4*", "values": "as above"}, {"step": "CH4* → CH4(g)", "values": "as above"}, {"step": "2 CH* → C2H2*", "times": "1/2", "values": "as above"}, {"step": "C2H2* → C2H2(g)", "times": "1/2", "values": "as above"}, {"step": "2 H* → H2*, with no saddle by assumption", "times": "1/2", "note": "Many starts of H2* fell apart as they relaxed on the learned potential PET-MAD, so the simulation lets it split and rejoin with no saddle, beside any path that has one. DFT didn't test that.", "reaction_energy_eV": {"rev-vdW-DF2": 0.86, "r²SCAN+rVV10": 1.13, "optB88-vdW": 0.69, "RPBE": 0.65}}, {"step": "H2* → H2(g)", "times": "1/2", "rev-vdW-DF2": [0.06, 0.06, 11.6, 11.6, 11.5], "r²SCAN+rVV10": [0.08, 0.08, 11.4, 11.4, 11.3], "optB88-vdW": [0.07, 0.07, 11.5, 11.5, 11.4], "RPBE": [-0.04, 0.0, 12.7, 12.4, 12.3], "log10_prefactor": 12.1}, {"step": "Pt* → Pt(s)", "values": "as above"}]}, "by_thermodynamics": {"about": "Each reactant's most favourable overall reaction by itself or with the film, whatever its rate, among the calculated solids and this network's gases, by rev-vdW-DF2's free energy at 300 °C.", "Pt(CH3)2(CO)2": {"reaction": "Pt(CH3)2(CO)2(g) → Pt(s) + 3/2 C(s) + CO2(g) + 3/2 CH4(g)", "electronic energy, and free energy at 200, 300 and 400 °C with each gas at 1 bar, in eV": {"rev-vdW-DF2": [-2.82, -3.36, -3.47, -3.57], "r²SCAN+rVV10": [-2.94, -3.48, -3.59, -3.69], "optB88-vdW": [-2.75, -3.29, -3.4, -3.5], "RPBE": [-2.19, -2.73, -2.84, -2.94]}, "agreement": "The functionals agree on the sign at 300 °C, where they differ by up to 0.75 eV, or 23% of its mean size."}, "CH3OH": {"reaction": "CH3OH(g) → 1/4 CO2(g) + 3/4 CH4(g) + 1/2 H2O(g)", "electronic energy, and free energy at 200, 300 and 400 °C with each gas at 1 bar, in eV": {"rev-vdW-DF2": [-0.68, -0.99, -1.04, -1.09], "r²SCAN+rVV10": [-0.7, -1.01, -1.06, -1.11], "optB88-vdW": [-0.68, -0.99, -1.04, -1.1], "RPBE": [-0.78, -1.09, -1.15, -1.2]}, "agreement": "The functionals agree on the sign at 300 °C, where they differ by up to 0.11 eV, or 10% of its mean size."}}, "decomposition_in_the_gas": {"method": "Single points in Gaussian bases in our DFT code, on PBE0-D3(BJ) structures, for the single steps that a search with the learned potential OrbMol-v2 found likeliest. Saddles have transition-state theory's rates, and bonds that break without one a ceiling, from rejoining at every collision. The rates are for 10 Pa of the vapour in 100 Pa of N2, and are forward ones alone, so less is lost where the products rejoin. Surfaces, chains and routes of several steps aren't counted, and can be far faster. Against 5 measured rates of silanes' and aluminium alkyls' eliminations at high pressure, the rates were off by a mean factor of 18.1 in ωB97M-V, 19.8 in PBE0-D3(BJ) and 86.0 in r²SCAN-D4. As free-energy barriers, in ωB97M-V, 8 differences between them of over 0.2 eV (0.68 on average) were 29% off, and 100% had the right sign. So ωB97M-V missed our pass mark (tenfold, with differences under 50% off and 85% right in sign). No transition metal's rate was checked, nor the slowing at low pressure. These rates aren't in the simulation.", "Pt(CH3)2(CO)2": {"fastest_at_400_°C": "Pt(CH3)2(CO)2 → Pt(CH3)2(CO) + CO", "log10 of a ceiling on the calculated channels' forward rate per second at 200, 300 and 400 °C": {"ωB97M-V": [2.3, 4.1, 5.1], "PBE0-D3(BJ)": [1.0, 3.3, 4.6], "r²SCAN-D4": [0.5, 3.0, 4.4], "ωB97M(2)": [1.6, 3.6, 4.8], "CCSD(T)": [2.5, 4.2, 5.2]}}, "CH3OH": {"fastest_at_400_°C": "CH3OH → CH3 + OH", "log10 of a ceiling on the calculated channels' forward rate per second at 200, 300 and 400 °C": {"ωB97M-V": [-27.2, -20.1, -15.0], "PBE0-D3(BJ)": [-26.3, -19.3, -14.4], "r²SCAN-D4": [-24.5, -17.9, -13.2], "ωB97M(2)": [-27.5, -20.3, -15.2], "CCSD(T)": [-26.8, -19.7, -14.8]}}}}, "simulated_growth": {"about": "Simulated every 25 °C. Growth is the metal's atoms a nm² in the last cycle, and counts from 0.15. It's unlimited, as in chemical vapour deposition, if it's over 30 or if a dose of the precursor by itself still deposits over a quarter as much after 200 to 1,900 s of it, on the shared steps, which lack any traps or routes that this cycle's add. That deposit may then still be changing, by tenfold or more. What one reactant deposits otherwise is named at about that share, and etching is a net loss of the metal. Such rates assume an endless supply of gas. Self-limited growth needn't be saturated, since the cycle may clear the residues that stop a reactant by itself. A window is where growth is self-limited, the metal's share of the deposit is within 9 at.% of the film's, the precursor doesn't go on depositing with its residues, and no foreign solid is named. One is named only if it's favoured at the end of every dose (in unlimited growth, of the precursor's), among the elements and the incomplete set of compounds, nearly all binary, that were calculated. The face also has to hold over one atom a nm² of each of its foreign elements, even if only in whole ligands, so a solid may be favoured within a window too. Of several, the one that gains most for each of its atoms is named, though another may be more stable. Wherever growth passed those tests as self-limited, up to five cycles were also run with the precursor's dose 100 times as long, and likewise with that of any co-reactant with Al or Zn. The precursor's part of a deposit is its metal, and that co-reactant's is all the rest. Unless that part was then under 4.5 atoms a nm², or under 7.5 times the usual growth, whole runs followed with the dose 10 and 100 times as long, and one that swings gives its mean. A rise from one length to the next is steep if each usual dose's length adds over 0.15 atoms a nm², and over a quarter of the usual growth. Growth doesn't count as self-limited where that part passes 45 atoms a nm² (80 for the precursor on a metal, with a co-reactant of Si or B, or with one of Al or Zn where the precursor alone deposits under 0.15) with or after a steep rise, even if it then levels off. Where the hundredfold dose gave under 45, but over 13.5 and over 22.5 times the usual growth, a dose 1,000 times as long was run too, which counts only if its own rise is steep. All those runs start from the clean face, which a longer dose can poison sooner, so a rise can be missed. The amounts are given up to 400 °C, and not for the further runs. All four functionals put every checked deposition from a halide, a carbonyl or RuO4 too far uphill, by about half of its enthalpy's mean size, so a lack of growth, or etching, may be false even where they agree.", "doubt": "The precursor's carbon has no sink in the model's main runs, so any that stays shuts the face, and limits the growth by assumption. A lack of deposition by the precursor alone, or a window's upper end, is therefore no sign that it's stable. In the other limit, if its carbon can also become graphite with no barrier, which may be too easy, the precursor alone first goes on depositing at 125 °C in rev-vdW-DF2. Only bare C atoms and chains become graphite, so any other fragments can jam the face, and delay that by over 100 K.", "rev-vdW-DF2": {"outcomes": {"50 to 100 °C": "no growth of Pt, with solid C favoured", "125 to 650 °C": "unlimited growth, with solid C favoured"}, "°C": [100, 150, 200, 250, 300, 350, 400], "Pt in a cycle": [0.07, 1.2, 35, 380, 2500], "Pt from the precursor alone, with no sink for its carbon": [0.071, 1.4, 34, 380, 2500], "Pt from the precursor alone, if its residues can form solids, and its carbon graphite, with no barrier": [0.071, 1.4, 38, 430, 3200, 17000, 66000], "earlier_cycles_that_did_grow_where_the_last_doesn't,_if_ten_or_more": {"50 °C": 19}, "C left in broken ligands by its first dose": [10, 11, 11, 11, 9.7], "at_100_°C_where_the_cycles_give_no_growth": {"left_on_each_nm2": {"CH2C*": 5.2, "CH3C*": 0.27, "CH*": 0.11}, "most_limiting_step": "C2H2* → C2H2(g), in the dose and purge of Pt(CH3)2(CO)2. Its barrier on the bare face is 2.70 eV. Made ten times faster both ways, it raises the growth a few cycles later from 0.07 to 0.14, the most of 18 tried that pile up no residue. Over the last 20 of 200 more cycles the mean growth is 0.14 with that haste, and 0.07 without."}}, "r²SCAN+rVV10": {"outcomes": {"50 to 100 °C": "no growth of Pt, with solid C favoured", "125 to 650 °C": "unlimited growth, with solid C favoured"}, "°C": [100, 150, 200, 250, 300, 350, 400], "Pt in a cycle": [0.15, 1.5, 13, 130, 870, 2000], "Pt from the precursor alone, with no sink for its carbon": [0.077, 1.4, 6.0, 92, 670, 1900], "Pt from the precursor alone, if its residues can form solids, and its carbon graphite, with no barrier": [0.078, 1.5, 17, 190, 1600, 10000, 52000], "still_changing_in_the_last_cycle": "50 to 75 °C", "earlier_cycles_that_did_grow_where_the_last_doesn't,_if_ten_or_more": {"50 °C": 31, "75 °C": 23, "100 °C": 32}, "C left in broken ligands by its first dose": [7.0, 12, 11, 11, 12, 10, 9.3], "at_100_°C_where_the_cycles_give_no_growth": {"left_on_each_nm2": {"CH3C*": 4.6, "CH2C*": 1.9, "H*": 1.5, "CH*": 0.44}, "most_limiting_step": "Pt(CH3)2(CO)2* → Pt(CH2)(CH3)(CO)2* + H*, in the dose and purge of Pt(CH3)2(CO)2. Its barrier on the bare face is 0.72 eV. Made ten times faster both ways, it raises the growth a few cycles later from 0.15 to 0.37, the most of 17 tried that pile up no residue. Over the last 20 of 200 more cycles the mean growth is 0.33 with that haste, and 0.15 without."}}, "optB88-vdW": {"outcomes": {"50 to 100 °C": "no growth of Pt, with solid C favoured", "125 to 650 °C": "unlimited growth, with solid C favoured"}, "°C": [100, 150, 200, 250, 300, 350, 400], "Pt in a cycle": [0.083, 1.4, 85, 940, 5900, 22000], "Pt from the precursor alone, with no sink for its carbon": [0.12, 3.1, 85, 940, 5900, 22000], "Pt from the precursor alone, if its residues can form solids, and its carbon graphite, with no barrier": [0.12, 3.2, 92, 1000, 6800, 32000, 90000], "still_changing_in_the_last_cycle": "50 to 75 °C", "earlier_cycles_that_did_grow_where_the_last_doesn't,_if_ten_or_more": {"50 °C": 14, "75 °C": 74, "100 °C": 35}, "C left in broken ligands by its first dose": [11, 11, 11, 11, 9.9, 6.0], "at_100_°C_where_the_cycles_give_no_growth": {"left_on_each_nm2": {"CH2C*": 5.4}, "most_limiting_step": "None was confirmed. Making 2 CH* → C2H2* ten times faster both ways raises the growth a few cycles later from 0.083 to 0.15, the most of 15 tried that pile up no residue, but that gain fades. Over the last 20 of 200 more cycles the mean growth is 0.092 with that haste, and 0.081 without. No other step was followed so long."}}, "RPBE": {"outcomes": {"50 to 75 °C": "no growth of Pt, with solid C favoured", "100 to 650 °C": "unlimited growth, with solid C favoured"}, "°C": [100, 150, 200, 250, 300, 350, 400], "Pt in a cycle": [0.19, 0.95, 4.8, 67, 100, 380, 1100], "Pt from the precursor alone, with no sink for its carbon": [0.14, 0.5, 1.5, 34, 100, 380, 1100], "Pt from the precursor alone, if its residues can form solids, and its carbon graphite, with no barrier": [0.14, 1.8, 22, 180, 840, 4500, 22000], "still_changing_in_the_last_cycle": "150 to 175 °C", "C left in broken ligands by its first dose": [4.7, 4.4, 3.9, 6.0, 3.0, 3.1, 3.2], "at_75_°C_where_the_cycles_give_no_growth": {"left_on_each_nm2": {"CH*": 4.7}, "most_limiting_step": "2 CH* → C2H2*, in the dose and purge of Pt(CH3)2(CO)2. Its barrier on the bare face is 1.61 eV. Made ten times faster both ways, it raises the growth a few cycles later from 0.051 to 0.16, the most of 13 tried that pile up no residue. Over the last 20 of 200 more cycles the mean growth is 0.17 with that haste, and 0.051 without."}}, "rev-vdW-DF2, if every adsorbate crowds every other": {"50 °C": "no growth of Pt, with solid C favoured", "75 °C": "unlimited growth, with solid C favoured", "100 to 150 °C": "self-limited growth, with solid C favoured", "175 °C": "growth, with solid C favoured; the deposit rises steeply with a longer dose of Pt(CH3)2(CO)2, to several layers", "200 to 650 °C": "unlimited growth, with solid C favoured"}}, "one_simulated_cycle": {"about": "Cycle 100 of rev-vdW-DF2's simulation at 125 °C, on each nm². Only the largest amounts are given.", "doses": [{"dose": "Pt(CH3)2(CO)2", "gases_given_off_less_taken_up": {"CO(g)": 0.39, "Pt(CH3)2(CO)2(g)": -0.2, "H2(g)": 0.18, "C2H2(g)": 0.13, "CH4(g)": 0.1}, "left_after_its_purge": {"CH2C*": 5.2, "CH3C*": 0.16, "CH*": 0.098}}, {"dose": "CH3OH", "gases_given_off_less_taken_up": {"H2(g)": 0.067, "C2H2(g)": 0.018}, "left_after_its_purge": {"CH2C*": 5.4}}]}, "simulated_window_up_to_400_°C": {"rev-vdW-DF2": "none", "r²SCAN+rVV10": "none", "optB88-vdW": "none", "RPBE": "none", "agreement": "No functional has one.", "rev-vdW-DF2, if every adsorbate crowds every other": "none", "rev-vdW-DF2, if the steps whose tops weren't found have no barrier": "none"}}